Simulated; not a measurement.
{"series": "On α-AlF₃(01-12) at its fivefold site, MCl₃ hands one Cl to one Al atom, and leaves with one of the surface's halogen atoms", "what_changes": "the central atom M", "about": "These values are gathered from the members' own records, and the series may have further members that aren't given here. A pair of members is compared in the methods that have both. The methods disagree on it if two put it in opposite orders, each by more than any stated margin, and it's otherwise too close to tell if one is within that margin. Signs are counted likewise. A percentage is null where the mean size is within the margin. Agreement between methods doesn't show that they're right.", "quantities": [{"quantity": "the largest rise on the whole way from the reactants to the products, any desorption included, in eV", "methods_and_checks": ["A model of a step in thermal atomic layer etching. Materials and reagents are varied systematically, so this pair needn't be a known or workable etch. A star marks what is bound to the surface. Each gas is the one written molecule, though some would condense or form dimers, as those of Al and Ga do strongly. Plane-wave PAW DFT on slabs in the DFT code, with no zero-point terms. A learned potential proposed the structures, r²SCAN+rVV10 converged them, and any other method is a single point on those. This sort missed our check against the temperatures at which chlorosilanes begin to exchange Cl for F on fluoride powders, which tests only an order. Over 14 cases, the path's highest point over the free reagent in r²SCAN+rVV10 put 16 of 22 like pairs (73%) in the measured order, where the mark was 75% and chance gives 50%. No other reagent or sort of surface was tested. Si(CH₃)₄, which doesn't react, lay above SiCl₄ on 5 of the 5 fluorides that have both values, where the mark was 5 of 6. No single step's measured barrier was found. RPBE has no dispersion term, so can put a state that dispersion binds, as it does a large adsorbed molecule, far too high. The methods' agreement is therefore also counted without it. A search with twice the effort and another seed led DFT to a highest saddle or a product over 0.1 eV lower in 8 of 28 repeated cases (by up to 1.19 eV), and to another sort of outcome in 3. On bare oxides alone, it found a lower one in 4 of 7. "], "members": [{"member": "Al", "note": "F* + AlCl₃ → Cl* + AlFCl₂. Al goes to a terminal F that isn't bonded to that Al atom. Once the gas had left, the ligand moved to another atom. The path was followed only to where the leaving halogen is still bonded to the surface, so a saddle may follow, and the rise may be larger. No saddle was found on its path. Its own record lists a doubt.", "r²SCAN+rVV10": 3.0, "HSE06-D3(BJ)": 2.8, "rev-vdW-DF2": 2.48, "RPBE": 1.27, "ωB97M-V": 2.88}, {"member": "B", "note": "F* + BCl₃ → Cl* + BFCl₂. B goes to a terminal F that isn't bonded to that Al atom. The B–F bond forms before the path's start. A rough scan in DFT found no higher saddle on the way into that adduct. In r²SCAN+rVV10 this path's own products lie 0.4 eV above the saddle. In r²SCAN+rVV10 another proposed path, which wasn't followed, has a saddle 0.2 eV lower. Once the gas had left, the ligand moved to another atom. In r²SCAN+rVV10 it is the leaving molecule's desorption (with any later settling of the surface), after the exchange, from the most strongly bound state that a separate search found, into which no path was calculated. Along the path alone it's 0.82 eV. Its own record lists a doubt.", "r²SCAN+rVV10": 1.23, "HSE06-D3(BJ)": 1.06, "rev-vdW-DF2": 0.94, "RPBE": 0.63, "ωB97M-V": 1.21}, {"member": "Ga", "note": "F* + GaCl₃ → Cl* + GaFCl₂. Ga goes to a terminal F that isn't bonded to that Al atom. Once the gas had left, the ligand moved to another atom. The path was followed only to where the leaving halogen is still bonded to the surface, so a saddle may follow, and the rise may be larger. In r²SCAN+rVV10 it counts from a deeper bound state that a separate search found, into which no path was calculated. Along the path alone it's 2.62 eV. No saddle was found on its path. Its own record lists a doubt.", "r²SCAN+rVV10": 2.82, "HSE06-D3(BJ)": 2.56, "rev-vdW-DF2": 2.26, "RPBE": 1.03, "ωB97M-V": 2.67}], "agreement": {"margin": 0.03, "all methods but RPBE": {"on_each_member's_sign": {"agree": 3, "disagree": 0}, "on_each_pair's_order": {"agree": 3, "disagree": 0}}, "all methods": {"on_each_member's_sign": {"agree": 3, "disagree": 0}, "on_each_pair's_order": {"agree": 3, "disagree": 0}}, "HSE06-D3(BJ) against r²SCAN+rVV10": {"on_each_member's_sign": {"agree": 3, "disagree": 0}, "on_each_pair's_order": {"agree": 3, "disagree": 0}, "mean_difference": -0.21, "mean_absolute_difference_as_percent_of_the_mean_size": 8.9, "mean_absolute_difference_in_changes_between_members_as_percent_of_their_mean_size": 5.1}, "rev-vdW-DF2 against r²SCAN+rVV10": {"on_each_member's_sign": {"agree": 3, "disagree": 0}, "on_each_pair's_order": {"agree": 3, "disagree": 0}, "mean_difference": -0.457, "mean_absolute_difference_as_percent_of_the_mean_size": 19.4, "mean_absolute_difference_in_changes_between_members_as_percent_of_their_mean_size": 15.3}, "ωB97M-V against r²SCAN+rVV10": {"on_each_member's_sign": {"agree": 3, "disagree": 0}, "on_each_pair's_order": {"agree": 3, "disagree": 0}, "mean_difference": -0.0967, "mean_absolute_difference_as_percent_of_the_mean_size": 4.1, "mean_absolute_difference_in_changes_between_members_as_percent_of_their_mean_size": 7.3}, "RPBE against r²SCAN+rVV10": {"on_each_member's_sign": {"agree": 3, "disagree": 0}, "on_each_pair's_order": {"agree": 3, "disagree": 0}, "mean_difference": -1.37, "mean_absolute_difference_as_percent_of_the_mean_size": 58.4, "mean_absolute_difference_in_changes_between_members_as_percent_of_their_mean_size": 67.2}}}, {"quantity": "the adsorption energy, in eV", "methods_and_checks": ["A model of a step in thermal atomic layer etching. Materials and reagents are varied systematically, so this pair needn't be a known or workable etch. A star marks what is bound to the surface. Each gas is the one written molecule, though some would condense or form dimers, as those of Al and Ga do strongly. Plane-wave PAW DFT on slabs in the DFT code, with no zero-point terms. A learned potential proposed the structures, r²SCAN+rVV10 converged them, and any other method is a single point on those. This sort missed our check against the temperatures at which chlorosilanes begin to exchange Cl for F on fluoride powders, which tests only an order. Over 14 cases, the path's highest point over the free reagent in r²SCAN+rVV10 put 16 of 22 like pairs (73%) in the measured order, where the mark was 75% and chance gives 50%. No other reagent or sort of surface was tested. Si(CH₃)₄, which doesn't react, lay above SiCl₄ on 5 of the 5 fluorides that have both values, where the mark was 5 of 6. No single step's measured barrier was found. RPBE has no dispersion term, so can put a state that dispersion binds, as it does a large adsorbed molecule, far too high. The methods' agreement is therefore also counted without it. A search with twice the effort and another seed led DFT to a highest saddle or a product over 0.1 eV lower in 8 of 28 repeated cases (by up to 1.19 eV), and to another sort of outcome in 3. On bare oxides alone, it found a lower one in 4 of 7. "], "members": [{"member": "Al", "note": "F* + AlCl₃ → Cl* + AlFCl₂. The gas is bound as an adduct, by its Al to the surface's F. Once the gas had left, the ligand moved to another atom. Its own record lists a doubt.", "r²SCAN+rVV10": -2.88, "HSE06-D3(BJ)": -2.7, "rev-vdW-DF2": -2.38, "RPBE": -1.06, "ωB97M-V": -2.79}, {"member": "B", "note": "F* + BCl₃ → Cl* + BFCl₂. The gas is bound as an adduct, by its B to the surface's F. Once the gas had left, the ligand moved to another atom. Its own record lists a doubt.", "r²SCAN+rVV10": -1.08, "HSE06-D3(BJ)": -0.98, "rev-vdW-DF2": -0.8, "RPBE": 0.17, "ωB97M-V": -1.07}, {"member": "Ga", "note": "F* + GaCl₃ → Cl* + GaFCl₂. The gas is bound as an adduct, by its Ga to the surface's F. Once the gas had left, the ligand moved to another atom. Its own record lists a doubt.", "r²SCAN+rVV10": -1.92, "HSE06-D3(BJ)": -1.71, "rev-vdW-DF2": -1.42, "RPBE": -0.12, "ωB97M-V": -1.8}], "agreement": {"margin": 0.03, "all methods but RPBE": {"on_each_member's_sign": {"agree": 3, "disagree": 0}, "on_each_pair's_order": {"agree": 3, "disagree": 0}}, "all methods": {"on_each_member's_sign": {"agree": 2, "disagree": 1}, "on_each_pair's_order": {"agree": 3, "disagree": 0}}, "HSE06-D3(BJ) against r²SCAN+rVV10": {"on_each_member's_sign": {"agree": 3, "disagree": 0}, "on_each_pair's_order": {"agree": 3, "disagree": 0}, "mean_difference": 0.163, "mean_absolute_difference_as_percent_of_the_mean_size": 8.3, "mean_absolute_difference_in_changes_between_members_as_percent_of_their_mean_size": 6.1}, "rev-vdW-DF2 against r²SCAN+rVV10": {"on_each_member's_sign": {"agree": 3, "disagree": 0}, "on_each_pair's_order": {"agree": 3, "disagree": 0}, "mean_difference": 0.427, "mean_absolute_difference_as_percent_of_the_mean_size": 21.8, "mean_absolute_difference_in_changes_between_members_as_percent_of_their_mean_size": 12.2}, "ωB97M-V against r²SCAN+rVV10": {"on_each_member's_sign": {"agree": 3, "disagree": 0}, "on_each_pair's_order": {"agree": 3, "disagree": 0}, "mean_difference": 0.0733, "mean_absolute_difference_as_percent_of_the_mean_size": 3.7, "mean_absolute_difference_in_changes_between_members_as_percent_of_their_mean_size": 6.1}, "RPBE against r²SCAN+rVV10": {"on_each_member's_sign": {"agree": 2, "disagree": 1}, "on_each_pair's_order": {"agree": 3, "disagree": 0}, "mean_difference": 1.62, "mean_absolute_difference_as_percent_of_the_mean_size": 82.8, "mean_absolute_difference_in_changes_between_members_as_percent_of_their_mean_size": 31.7}}}, {"quantity": "the reaction energy, in eV", "methods_and_checks": ["A model of a step in thermal atomic layer etching. Materials and reagents are varied systematically, so this pair needn't be a known or workable etch. A star marks what is bound to the surface. Each gas is the one written molecule, though some would condense or form dimers, as those of Al and Ga do strongly. Plane-wave PAW DFT on slabs in the DFT code, with no zero-point terms. A learned potential proposed the structures, r²SCAN+rVV10 converged them, and any other method is a single point on those. This sort missed our check against the temperatures at which chlorosilanes begin to exchange Cl for F on fluoride powders, which tests only an order. Over 14 cases, the path's highest point over the free reagent in r²SCAN+rVV10 put 16 of 22 like pairs (73%) in the measured order, where the mark was 75% and chance gives 50%. No other reagent or sort of surface was tested. Si(CH₃)₄, which doesn't react, lay above SiCl₄ on 5 of the 5 fluorides that have both values, where the mark was 5 of 6. No single step's measured barrier was found. RPBE has no dispersion term, so can put a state that dispersion binds, as it does a large adsorbed molecule, far too high. The methods' agreement is therefore also counted without it. A search with twice the effort and another seed led DFT to a highest saddle or a product over 0.1 eV lower in 8 of 28 repeated cases (by up to 1.19 eV), and to another sort of outcome in 3. On bare oxides alone, it found a lower one in 4 of 7. "], "members": [{"member": "Al", "note": "F* + AlCl₃ → Cl* + AlFCl₂. Once the gas had left, the ligand moved to another atom. A first search with the ligand held on the reacting atom put it 0.6 eV higher in r²SCAN+rVV10. Its own record lists a doubt.", "r²SCAN+rVV10": 0.12, "HSE06-D3(BJ)": 0.09, "rev-vdW-DF2": 0.1, "RPBE": 0.2, "ωB97M-V": 0.08}, {"member": "B", "note": "F* + BCl₃ → Cl* + BFCl₂. Once the gas had left, the ligand moved to another atom. A first search with the ligand held on the reacting atom put it 0.6 eV higher in r²SCAN+rVV10. Its own record lists a doubt.", "r²SCAN+rVV10": -0.25, "HSE06-D3(BJ)": -0.29, "rev-vdW-DF2": -0.21, "RPBE": -0.12, "ωB97M-V": -0.3}, {"member": "Ga", "note": "F* + GaCl₃ → Cl* + GaFCl₂. Once the gas had left, the ligand moved to another atom. A first search with the ligand held on the reacting atom put it 0.7 eV higher in r²SCAN+rVV10. Its own record lists a doubt.", "r²SCAN+rVV10": 0.7, "HSE06-D3(BJ)": 0.68, "rev-vdW-DF2": 0.69, "RPBE": 0.75, "ωB97M-V": 0.68}], "agreement": {"margin": 0.03, "all methods but RPBE": {"on_each_member's_sign": {"agree": 3, "disagree": 0}, "on_each_pair's_order": {"agree": 3, "disagree": 0}}, "all methods": {"on_each_member's_sign": {"agree": 3, "disagree": 0}, "on_each_pair's_order": {"agree": 3, "disagree": 0}}, "HSE06-D3(BJ) against r²SCAN+rVV10": {"on_each_member's_sign": {"agree": 3, "disagree": 0}, "on_each_pair's_order": {"agree": 3, "disagree": 0}, "mean_difference": -0.03, "mean_absolute_difference_as_percent_of_the_mean_size": 8.4, "mean_absolute_difference_in_changes_between_members_as_percent_of_their_mean_size": 2.1}, "rev-vdW-DF2 against r²SCAN+rVV10": {"on_each_member's_sign": {"agree": 3, "disagree": 0}, "on_each_pair's_order": {"agree": 3, "disagree": 0}, "mean_difference": 0.00333, "mean_absolute_difference_as_percent_of_the_mean_size": 6.5, "mean_absolute_difference_in_changes_between_members_as_percent_of_their_mean_size": 6.3}, "ωB97M-V against r²SCAN+rVV10": {"on_each_member's_sign": {"agree": 3, "disagree": 0}, "on_each_pair's_order": {"agree": 3, "disagree": 0}, "mean_difference": -0.0367, "mean_absolute_difference_as_percent_of_the_mean_size": 10.3, "mean_absolute_difference_in_changes_between_members_as_percent_of_their_mean_size": 3.2}, "RPBE against r²SCAN+rVV10": {"on_each_member's_sign": {"agree": 3, "disagree": 0}, "on_each_pair's_order": {"agree": 3, "disagree": 0}, "mean_difference": 0.0867, "mean_absolute_difference_as_percent_of_the_mean_size": 24.3, "mean_absolute_difference_in_changes_between_members_as_percent_of_their_mean_size": 8.4}}}]}